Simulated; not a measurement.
{"formula": "FePt2", "space_group": "Cmcm", "property": "plasma frequency and Fermi velocity", "method": {"name": "r²SCAN", "program": "The DFT code and BoltzTraP2 26.3.1", "known_error": "In our tests on 28 metals, its plasma frequencies missed the measured ones by 13% in the median and were mostly too high, most of all in the magnets Fe and FeSn, at 1.7 and 2.6 times the measured."}, "notes": ["BoltzTraP2 interpolated the bands from 2508 irreducible k-points. The sums over the Fermi surface are at 300 K, without spin–orbit coupling. The plasma frequency is Drude's, unscreened. All electrons are taken to have one mean free path λ, which isn't calculated. Correlations that make electrons heavier are left out.", "These are the figures of the magnetic order that is given, and can change much with that order.", "The remaining notes are on the crystal's structure and ground state.", "r²SCAN puts the magnetic metals Cr, Fe and Co too low in energy beside many of their compounds, so one that has been made can seem unstable, most of all where that element is among its competing phases.", "r²SCAN can give a metal moments that are too large, or that the real one lacks, and can choose the wrong order."], "caution": "The crystal's structure or ground state is in some doubt; see the notes after the results.", "values": {"plasma_frequency_eV": 4.8, "rms_fermi_velocity_1e5_m_per_s": 4.47, "resistivity_times_mean_free_path_1e-16_ohm_m2": 11.7, "lowest_plasma_frequency_eV": 4.53, "highest_plasma_frequency_eV": 4.94, "resistivity_times_mean_free_path_along_best_axis_1e-16_ohm_m2": 10.3, "resistivity_times_mean_free_path_along_worst_axis_1e-16_ohm_m2": 14.0, "spin_polarisation_of_current_percent": 31}, "structure": {"cell": {"a": 3.81, "b": 11.589, "c": 3.928}, "sites": [["Fe", "4c", 0, 0.0856, 0.25], ["Pt", "4c", 0, 0.4216, 0.25], ["Pt", "4c", 0, 0.746, 0.25]], "relaxed_in": "r²SCAN", "starting_structure": "a calculated one from the Alexandria database"}, "ground_state": {"method": "r²SCAN", "program": "dft", "energy_above_hull_meV_per_atom": 16, "magnetic_order": "ferromagnetic"}, "notes_on_the_results": {"notes": ["The plasma frequency is 4.94 eV along c, 4.92 along a and 4.53 along b, with a root mean square of 4.80.", "The resistivity times λ is 10.3 × 10⁻¹⁶ Ω m² along c, 11.3 along a and 14.0 along b, with a harmonic mean of 11.7.", "The mean plasma frequency is 3.88 eV for the majority spin and 2.83 eV for the minority spin, which add in squares. In these sums the two spins have 0.16 and 0.48 states per eV and atom, with root-mean-square velocities of 7.27 and 3.03 × 10⁵ m/s. With one relaxation time, the current's spin polarisation is 31%, in favour of the majority spin.", "The remaining notes are on the crystal's structure and ground state.", "Another structure of this formula, one from Alexandria in space group I4/mmm, lies 13 meV per atom below the crystal."]}, "run_times": {"this_property": ["r²SCAN single point with band energies, 12 runs (6 atoms, 972 k-points, spin-polarised): from 19 s (bands at 149 k-points) to 37 s (bands at 481 k-points) on 16 vCPUs (AMD EPYC), summing to 4.7 min.", "BoltzTraP2, band interpolation and Boltzmann transport, 4 runs (6 atoms, 10 bands): from 36 s (149 irreducible k-points) to 97 s (2,508 irreducible k-points) on 4 vCPUs (AMD EPYC), summing to 3.5 min.", "Together these used 89 vCPU-minutes."]}}